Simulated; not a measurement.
{"formula": "CuMg14AlO16", "space_group": "Pmmm", "property": "phonon spectrum", "method": {"name": "harmonic phonons by finite displacements in r²SCAN", "program": "The DFT code for the forces and phonopy 4.13 for the interpolation, with our own scripts for the force constants and sums", "known_error": "In our tests of r²SCAN on insulators without moments, the highest optical frequency at Γ, without any longitudinal shift, was typically 1.3% from the measured one (91 crystals) and the entropy at 298 K 1.2% (62), with nine in ten within about 6 and 4%, but one soft polar mode was 30% too low."}, "notes": ["The force constants are from frozen waves at 8 distinct wavevectors, on a superlattice that is at least 8 Å across.", "The LO–TO splitting is from Born charges and ε∞ found by perturbation theory with r²SCAN.", "The optical frequencies at Γ are without the shift of the longitudinal modes.", "On a superlattice under 10 Å across the displacements may be off by 5% or more, since it has few of the long waves on which they rest.", "The sums over the modes are given whether or not the crystal survives to each temperature, and leave out anharmonicity and thermal expansion.", "But for a few atoms, the crystal's cell is nearly 16 copies of a smaller one.", "The smaller cell's bands and phonon branches are folded into this one's zone, so a gap may be direct, or a state or mode lie at Γ, only by that folding.", "An instability between the calculated wavevectors could be missed, as could a weak one to a uniform strain.", "The Debye temperature is that of a Debye spectrum with the same mean frequency, and can lie far from the usual one, which rests on the sound waves.", "The dispersion's lines are in the reciprocal axes of the conventional cell, and run from Γ up to the wave that doubles the primitive cell. A point with * is interpolated, which is least sure for the lowest branches, and can make a real mode imaginary. At ζ = 0 the longitudinal modes have their shift for that direction. On a superlattice under 10 Å across, a low mode with * can be off by half or more, as one was in our test of HfVGe. Only the lowest and the highest modes are listed, and … stands for the rest.", "Wavevectors q are in the reciprocal axes of the conventional cell.", "The remaining notes are on the crystal's structure and ground state.", "r²SCAN binds monovalent Cu in oxides too weakly against divalent Cu and the metal, by about 0.1 eV for each Cu atom in our test against measurement. So it makes Cu₂O unstable against CuO and Cu, though the real one is stable.", "r²SCAN puts Cu's and Ag's filled d levels too high, so such a compound's gap is typically 0.8 to 1.5 eV too narrow, and can close."], "caution": "The crystal's structure or ground state is in some doubt; see the notes after the results.", "structure": {"cell": {"a": 4.176, "b": 8.404, "c": 8.468}, "sites": [["Cu", "1a", 0, 0, 0], ["Mg", "1e", 0, 0.5, 0], ["Mg", "1g", 0, 0.5, 0.5], ["Mg", "2o", 0.5, 0.2472, 0], ["Mg", "2p", 0.5, 0.2499, 0.5], ["Mg", "2s", 0.5, 0, 0.2447], ["Mg", "2t", 0.5, 0.5, 0.248], ["Mg", "4u", 0, 0.2477, 0.2453], ["Al", "1c", 0, 0, 0.5], ["O", "1b", 0.5, 0, 0], ["O", "1d", 0.5, 0, 0.5], ["O", "1f", 0.5, 0.5, 0], ["O", "1h", 0.5, 0.5, 0.5], ["O", "2m", 0, 0.262, 0], ["O", "2n", 0, 0.237, 0.5], ["O", "2q", 0, 0, 0.2844], ["O", "2r", 0, 0.5, 0.2558], ["O", "4v", 0.5, 0.2486, 0.2507]], "relaxed_in": "r²SCAN", "starting_structure": "a calculated one from the Materials Project"}, "values": {"has_imaginary_modes": false, "highest_frequency_cm-1": 775, "optical_frequencies_at_gamma_cm-1": [70, 105, 109, 119, 196, 214, 216, 217, 219, 220, 225, 248, 254, 255, 261, 262, 271, 276, 288, 291, 293, 311, 316, 319, 320, 323, 324, 329, 330, 333, 342, 343, 346, 347, 359, 367, 367, 373, 374, 377, 380, 382, 382, 383, 391, 394, 395, 396, 411, 412, 414, 414, 417, 424, 426, 430, 431, 432, 435, 436, 437, 438, 440, 441, 455, 459, 460, 467, 470, 471, 473, 478, 479, 482, 483, 501, 513, 514, 519, 530, 530, 534, 559, 567, 578, 582, 589, 607, 610, 629, 632, 660, 686], "highest_longitudinal_frequency_at_gamma_cm-1": 775, "frequencies_at_zone_boundary_cm-1": {"q = (0, 0, 1/2)": [70, 93, 98, 102, 111, 117, 150, 155, 168, 179, 200, 228, 231, 239, 247, 252, 254, 262, 268, 271, 281, 289, 290, 297, 300, 301, 313, 315, 318, 319, 329, 336, 338, 340, 342, 358, 360, 368, 370, 370, 371, 378, 381, 382, 386, 387, 396, 398, 401, 401, 407, 408, 411, 412, 413, 414, 417, 424, 424, 432, 437, 439, 443, 444, 445, 445, 450, 452, 455, 457, 458, 458, 473, 474, 489, 496, 497, 508, 513, 520, 525, 541, 542, 543, 546, 551, 555, 558, 563, 579, 605, 638, 641, 645, 685, 774], "q = (0, 1/2, 0)": [71, 91, 95, 115, 118, 120, 139, 146, 172, 173, 215, 221, 223, 244, 249, 253, 263, 267, 267, 271, 278, 283, 288, 293, 302, 305, 305, 313, 315, 315, 328, 329, 347, 350, 356, 357, 364, 364, 365, 367, 369, 372, 376, 386, 391, 394, 397, 401, 402, 403, 404, 406, 407, 419, 419, 421, 422, 422, 423, 425, 432, 434, 435, 439, 441, 445, 448, 451, 454, 460, 461, 463, 464, 484, 492, 496, 505, 506, 506, 508, 517, 523, 533, 548, 548, 550, 558, 571, 575, 593, 625, 626, 666, 688, 692, 694], "q = (0, 1/2, 1/2)": [72, 96, 100, 113, 134, 138, 155, 163, 168, 168, 185, 213, 229, 247, 254, 265, 266, 266, 277, 278, 288, 289, 291, 292, 294, 294, 294, 302, 303, 312, 313, 316, 340, 342, 345, 349, 354, 363, 370, 380, 382, 383, 387, 387, 396, 402, 404, 406, 407, 408, 409, 409, 409, 411, 411, 417, 417, 418, 418, 424, 431, 433, 433, 436, 436, 441, 444, 453, 460, 462, 463, 469, 470, 473, 481, 482, 502, 508, 509, 511, 537, 537, 538, 544, 551, 556, 561, 565, 577, 580, 581, 596, 668, 681, 694, 764], "q = (1/2, 0, 0)": [97, 111, 166, 207, 208, 214, 219, 220, 223, 236, 247, 254, 263, 266, 267, 270, 270, 273, 273, 274, 286, 289, 291, 293, 302, 303, 307, 314, 315, 320, 321, 327, 336, 337, 347, 348, 348, 354, 356, 359, 362, 366, 368, 369, 375, 376, 377, 378, 380, 380, 382, 387, 387, 398, 400, 408, 410, 412, 417, 418, 420, 424, 429, 434, 444, 446, 450, 453, 455, 463, 464, 472, 485, 493, 502, 503, 511, 517, 533, 550, 552, 572, 574, 575, 575, 579, 587, 592, 592, 596, 602, 607, 625, 640, 641, 678], "q = (1/2, 1/2, 1/2)": [97, 113, 168, 176, 188, 220, 228, 229, 231, 241, 245, 247, 248, 250, 258, 262, 266, 270, 272, 276, 279, 288, 290, 293, 293, 299, 301, 306, 312, 319, 324, 327, 329, 342, 350, 357, 366, 369, 376, 378, 378, 379, 382, 389, 389, 393, 393, 393, 396, 396, 400, 406, 407, 409, 410, 413, 414, 418, 418, 420, 422, 425, 426, 433, 434, 438, 440, 441, 442, 443, 455, 457, 461, 466, 483, 491, 491, 497, 510, 536, 543, 555, 555, 556, 558, 559, 574, 585, 595, 630, 632, 638, 640, 644, 650, 702], "q = (1/2, 1/2, 0)": [97, 113, 166, 168, 195, 226, 226, 237, 238, 241, 253, 257, 259, 262, 265, 266, 268, 269, 271, 272, 279, 282, 284, 286, 290, 291, 298, 304, 308, 313, 336, 342, 346, 347, 352, 355, 356, 359, 360, 361, 364, 370, 375, 375, 375, 385, 386, 388, 391, 391, 392, 398, 400, 407, 408, 409, 410, 416, 417, 417, 418, 421, 422, 426, 433, 438, 442, 461, 464, 473, 475, 477, 477, 478, 487, 488, 495, 496, 511, 528, 535, 545, 547, 571, 576, 589, 597, 600, 601, 602, 614, 636, 638, 642, 643, 679], "q = (1/2, 0, 1/2)": [97, 112, 168, 182, 203, 222, 233, 237, 244, 245, 249, 250, 250, 263, 265, 265, 276, 276, 277, 279, 280, 282, 286, 287, 294, 296, 296, 306, 306, 307, 313, 320, 340, 345, 348, 350, 353, 357, 364, 365, 366, 369, 373, 374, 379, 384, 385, 388, 389, 390, 392, 394, 396, 396, 398, 399, 404, 415, 416, 418, 421, 424, 430, 434, 437, 439, 440, 467, 476, 484, 484, 485, 486, 486, 487, 488, 503, 510, 512, 521, 532, 535, 538, 557, 574, 587, 589, 603, 606, 610, 614, 618, 625, 643, 647, 700]}, "dispersion_cm-1": {"(ζ, 0, 0)": {"ζ = 0": [0, 0, 0, 105, 109, 119, 146, 196, 213, 216, 217, 219, 222, 225, 248, 254, 255, "…", 629, 632, 660, 686, 704], "ζ = 1/4*": [94, 103, 124, 128, 138, 172, 196, 214, 216, 236, 237, 237, 239, 251, 259, "…", 621, 633, 650, 683, 685], "ζ = 1/2": [97, 111, 166, 207, 208, 214, 219, 220, 223, 236, 247, 254, 263, 266, 267, "…", 607, 625, 640, 641, 678]}, "(0, ζ, 0)": {"ζ = 0": [0, 0, 0, 70, 105, 109, 121, 196, 216, 217, 219, 219, 220, 225, 248, 254, 255, "…", 629, 631, 660, 686, 718], "ζ = 1/4*": [58, 59, 72, 84, 105, 111, 124, 174, 181, 210, 220, 227, 234, 235, 243, "…", 620, 663, 664, 687, 712], "ζ = 1/2": [71, 91, 95, 115, 118, 120, 139, 146, 172, 173, 215, 221, 223, 244, 249, "…", 626, 666, 688, 692, 694]}, "(0, 0, ζ)": {"ζ = 0": [0, 0, 0, 70, 107, 109, 119, 196, 213, 216, 217, 220, 221, 225, 248, 254, 255, "…", 621, 629, 632, 660, 775], "ζ = 1/4*": [57, 58, 72, 82, 110, 112, 118, 177, 182, 206, 222, 228, 229, 241, 243, "…", 630, 637, 640, 674, 774], "ζ = 1/2": [70, 93, 98, 102, 111, 117, 150, 155, 168, 179, 200, 228, 231, 239, 247, "…", 638, 641, 645, 685, 774]}}, "density_of_states": {"bin_width_cm-1": 40, "percent_of_modes": [0, 0, 3, 2, 3, 4, 9, 10, 8, 12, 16, 10, 5, 6, 5, 3, 2, 1, 0, 0]}, "mean_frequency_cm-1": 390, "mean_frequency_by_element_cm-1": {"Cu": 126, "Mg": 347, "Al": 380, "O": 445}, "debye_temperature_of_the_mean_frequency_K": 749, "widest_gap_cm-1": 0, "zero_point_energy_meV_per_atom": 72.6, "vibrational_free_energy_meV_per_atom": {"50 K": 73, "100 K": 72, "200 K": 67, "298 K": 55, "600 K": -15, "1000 K": -164}, "vibrational_entropy_J_per_K_mol_atoms": {"50 K": 0.3, "100 K": 1.9, "200 K": 8.1, "298 K": 14.6, "600 K": 29.4, "1000 K": 41.5}, "isochoric_heat_capacity_J_per_K_mol_atoms": {"50 K": 0.9, "100 K": 4.7, "200 K": 13.7, "298 K": 18.5, "600 K": 23.0, "1000 K": 24.2}, "isochoric_specific_heat_at_298_K_J_per_g_K": 0.862, "mean_on_site_force_constant_N_per_m": {"Cu": 74, "Mg": 190, "Al": 294, "O": 200}, "rms_displacement_along_one_axis_at_298_K_Å": {"Cu": 0.097, "Mg": 0.065, "Al": 0.078, "O": 0.065}, "rms_displacement_along_one_axis_at_0_K_Å": {"Cu": 0.048, "Mg": 0.047, "Al": 0.049, "O": 0.051}, "rms_displacement_by_axis_at_298_K_Å": {"Cu": {"a": 0.085, "b": 0.095, "c": 0.11}, "Mg": {"a": 0.063, "b": 0.065, "c": 0.065}, "Al": {"a": 0.109, "b": 0.062, "c": 0.052}, "O": {"a": 0.066, "b": 0.065, "c": 0.064}}}, "ground_state": {"method": "r²SCAN", "program": "dft", "energy_above_hull_meV_per_atom": 55, "magnetic_order": "none"}, "notes_on_the_results": {"notes": ["The zone's boundary is listed only where a wave doubles the cell. The softest mode there has 75% of its kinetic energy on Al and 21% on O, and moves the atoms mostly along a. Al moves furthest.", "The spectrum has no gap wider than 6 cm⁻¹.", "The remaining notes are on the crystal's structure and ground state.", "Learned potentials relaxed some other structures of this formula and put them higher, and DFT didn't calculate them, so one may still be lower."]}, "run_times": {"this_property": ["r²SCAN single point (32 atoms, 96 k-points): 49 s on 4 vCPUs (AMD EPYC).", "r²SCAN single point, 143 runs: from 24 s (32 atoms, 96 k-points) to 1.7 min (64 atoms, 48 k-points) on 16 vCPUs, summing to 2.3 h.", "r²SCAN DFPT permittivity and Born charges with their ground state (32 atoms, 60 k-points, further k-points of its own for the field's response): 36 s on 16 vCPUs (AMD EPYC).", "phonopy, phonon spectrum and thermal properties from given force constants (32 atoms): 7 s on 4 vCPUs (AMD EPYC).", "phonopy, phonon density of states from given force constants (32 atoms): 4 s on 4 vCPUs (AMD EPYC).", "phonopy, phonon dispersion from given force constants (32 atoms): 2 s on 4 vCPUs (AMD EPYC).", "Together these used 37 vCPU-hours."]}}